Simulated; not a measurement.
{"formula": "Mg3BiSb", "space_group": "P2_1/m", "property": "lattice thermal conductivity", "of": {"temperature_K": 300}, "method": {"name": "the phonons' Boltzmann equation with three-phonon, four-phonon and isotope scattering, and wave-like tunnelling between branches, on forces from r²SCAN+rVV10", "program": "The DFT code, phono3py 4.13 and FourPhonon 1.3, with our own scripts for the force constants", "known_error": "In our test of r²SCAN near 300 K on 44 crystals that are bonded in three dimensions, it lay typically 13% above single crystals' measured values and 50% above polycrystals', and one in ten was off by a factor of 2."}, "notes": ["The crystal is taken as perfectly ordered, and any mixing of its elements on one kind of site, as in a solid solution, would usually lower the conductivity, and greatly if their masses differ widely.", "The conductivity is a mean over directions, for the perfect lattice as it is at 0 K, whether or not that survives to this temperature.", "The force constants were fitted to the forces in 142 randomly displaced supercells, with Born charges found by perturbation theory with r²SCAN.", "The strongest bonds set the cubic forces' share, which says little of a loosely held atom.", "The carriers' medians are weighted by the heat that each mode carries, and that of the free path needn't be the product of the other two. These medians follow whichever modes still carry the heat, so more scattering can raise them.", "The carriers' speed along a direction is only its part that way, and the figures that name no direction are of the mean.", "Branches are counted from the lowest at each wavevector.", "The phonons' mesh has 945 wavevectors, and a listed mode's share of the heat is that of all its equivalent wavevectors together. The modes nearest Γ also stand for the longer waves that the mesh misses, so their shares, and those of the lowest frequencies, depend on the mesh.", "Tunnelling between branches is in the conductivity, and is left out of the shares of the heat and of the medians.", "Wavevectors q are in the reciprocal axes of the conventional cell.", "The vibrations are calculated without spin–orbit coupling, which can shift them with such heavy atoms.", "The remaining notes are on the crystal's structure and ground state.", "The ground state's two gaps alone don't show whether spin–orbit coupling has inverted the bands.", "Without spin–orbit coupling, the gap in r²SCAN+rVV10 of a compound of Pb, Bi or Po can be far wider than the real one, as it is in PbTe and Bi₂Te₃.", "With spin–orbit coupling a gap in r²SCAN+rVV10 is usually too narrow, unless the bands are inverted, so it needn't be nearer the real one than the gap without."], "caution": "The crystal's structure or ground state is in some doubt; see the notes after the results.", "structure": {"cell": {"a": 6.697, "b": 4.703, "c": 9.399, "beta": 92.25}, "sites": [["Mg", "2e", 0.0009, 0.25, 0.1502], ["Mg", "2e", 0.4782, 0.25, 0.622], ["Mg", "2e", 0.5141, 0.25, 0.139], ["Bi", "2e", 0.77, 0.25, 0.3965], ["Sb", "2e", 0.7499, 0.25, 0.8874]], "relaxed_in": "r²SCAN+rVV10", "starting_structure": "a calculated one from the Alexandria database"}, "values": {"conductivity_W_per_m_K": 2.3, "conductivity_by_axis_W_per_m_K": {"a": 1.6, "b": 3.4, "c": 2.0}, "principal_conductivities_W_per_m_K": [1.4, 2.3, 3.4], "isotopically_pure_conductivity_W_per_m_K": 2.4, "conductivity_in_100_nm_grains_W_per_m_K": 1.4, "conductivity_by_axis_within_one_100_nm_grain_W_per_m_K": {"a": 0.87, "b": 2.2, "c": 1.1}, "frequency_below_which_heat_is_carried_in_100_nm_grains_cm-1": {"50%": 40, "90%": 112}, "percent_of_heat_by_the_lowest_three_branches_in_100_nm_grains": 54, "lattice_thermal_diffusivity_mm2_per_s": 1.8, "isochoric_heat_capacity_MJ_per_m3_K": 1.32, "heat_carriers": {"median_free_path_nm": 67, "median_speed_km_per_s": 1.7, "median_lifetime_ps": 35, "percent_of_heat_capacity_that_carries_half_the_heat": 0.51}, "heat_carriers_along_the_best_direction": {"median_speed_km_per_s": 1.4, "median_lifetime_ps": 20, "percent_of_heat_capacity_that_carries_half_the_heat": 0.84}, "heat_carriers_along_the_worst_direction": {"median_speed_km_per_s": 1.1, "median_lifetime_ps": 44, "percent_of_heat_capacity_that_carries_half_the_heat": 0.2}, "frequency_below_which_heat_is_carried_cm-1": {"50%": 25, "90%": 79}, "percent_of_heat_by_frequency_cm-1": {"0 to 20": 38, "20 to 40": 32, "40 to 60": 12, "60 to 80": 9, "80 to 100": 3, "100 to 120": 2, "over 120": 5}, "percent_of_heat_by_branch": {"1": 18, "2": 28, "3": 26, "4": 5, "5": 3, "6": 2, "7 to 30": 17}, "modes_that_carry_the_most_heat": [{"branch": 3, "at": "q = (0, 0, 1/7)", "equivalent_wavevectors": 2, "frequency_cm-1": 17, "speed_km_per_s": 3.5, "lifetime_ps": 130, "percent_of_heat": 3.8}, {"branch": 3, "at": "q = (0, 1/15, 0)", "equivalent_wavevectors": 2, "frequency_cm-1": 18, "speed_km_per_s": 3.7, "lifetime_ps": 110, "percent_of_heat": 3.3}, {"branch": 2, "at": "q = (0, 1/15, 1/7)", "equivalent_wavevectors": 4, "frequency_cm-1": 16, "speed_km_per_s": 2.1, "lifetime_ps": 170, "percent_of_heat": 3.2}, {"branch": 2, "at": "q = (1/9, 1/15, 0)", "equivalent_wavevectors": 4, "frequency_cm-1": 15, "speed_km_per_s": 2.0, "lifetime_ps": 140, "percent_of_heat": 2.4}, {"branch": 3, "at": "q = (0, 1/15, 1/7)", "equivalent_wavevectors": 4, "frequency_cm-1": 24, "speed_km_per_s": 3.3, "lifetime_ps": 51, "percent_of_heat": 2.2}, {"branch": 1, "at": "q = (0, 1/15, 0)", "equivalent_wavevectors": 2, "frequency_cm-1": 9, "speed_km_per_s": 1.9, "lifetime_ps": 290, "percent_of_heat": 2.2}, {"branch": 2, "at": "q = (0, 1/15, 0)", "equivalent_wavevectors": 2, "frequency_cm-1": 9, "speed_km_per_s": 1.9, "lifetime_ps": 260, "percent_of_heat": 2.2}, {"branch": 1, "at": "q = (0, 0, 1/7)", "equivalent_wavevectors": 2, "frequency_cm-1": 10, "speed_km_per_s": 1.9, "lifetime_ps": 250, "percent_of_heat": 2.1}], "heat_capacity_weighted_anharmonic_linewidth_percent_of_frequency": 2.5, "cubic_forces_at_classical_thermal_displacements_percent_of_harmonic": 22, "four_phonon_percent_of_heat_carrying_phonons_scattering": 10, "tunnelling_percent_of_conductivity": 5}, "ground_state": {"method": "r²SCAN+rVV10", "program": "dft", "energy_above_hull_meV_per_atom": 31, "magnetic_order": "none"}, "notes_on_the_results": {"notes": ["The direction of the lowest principal value lies 30° from the normal to b and c.", "The conductivity would be 11% higher without four-phonon scattering, and unchanged in the relaxation-time approximation.", "Our own correction for the longest sound waves, which phono3py's mesh samples poorly, gives 14% of the conductivity.", "The grains' walls are taken to scatter every phonon. The conductivity in grains includes 0.13 W/(m K) of tunnelling, which was calculated again with the walls' scattering added to the modes' widths. The values by axis within one grain include tunnelling.", "Tunnelling isn't calculated again for the mean values without four-phonon scattering and with one isotope of each element, but is held at 0.12 W/(m K).", "By the fitted force constants, the lowest optical mode at Γ is 40 cm⁻¹, moving the atoms mostly along b, with 94% of its kinetic energy on Bi; and the lowest mode of the waves that double the cell, at q = (0, 0, 1/2), is 26 cm⁻¹, with 55% of its kinetic energy on Bi, 29% on Sb and 16% on Mg. Under 40 cm⁻¹ the fit can be off by tens of cm⁻¹, and can hide a weak instability. A mode can be low because its atoms are heavy, so these shares needn't show which atom is held most loosely.", "A separate calculation of its harmonic spectrum, by frozen waves, found no imaginary mode at its own wavevectors.", "The remaining notes are on the crystal's structure and ground state.", "Another structure of this formula, one from the Materials Project in space group P3m1, lies 26 meV per atom below the crystal."]}, "run_times": {"this_property": ["Drawing of randomly displaced supercells: 2 s on 4 vCPUs (AMD EPYC).", "r²SCAN+rVV10 single point, 146 runs: from 5 s (40 atoms, 4 k-points) to 42 s (50 atoms, 8 k-points) on 16 vCPUs, summing to 37 min.", "r²SCAN DFPT permittivity and Born charges with their ground state (10 atoms, 140 k-points, further k-points of its own for the field's response): 2.0 min on 16 vCPUs (Intel Xeon).", "phono3py and FourPhonon, phonon Boltzmann transport with three-phonon scattering and randomly sampled four-phonon processes, after a fit of force constants to given forces (10 atoms, 945 three-phonon q-points): 5.2 min on 16 vCPUs (AMD EPYC).", "Together these used 12 vCPU-hours."]}}